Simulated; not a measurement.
{"formula": "Nb5Pt4Zn", "space_group": "P4/mmm", "property": "relaxed structure and formation energy", "method": {"name": "r²SCAN", "program": "dft", "known_error": "On alloys and other crystals with few anions or none in our tests, it missed measured formation enthalpies by 0.05 eV per atom and volumes by 1.5% on average. Its competing phases and elements may have used any of our builds. Put on one zero, their energies agreed within 0.13 meV per atom in nine of ten, but about one magnetic run in fifty ended in another state."}, "notes": ["A learned potential took the relaxation's first steps, and DFT finished it. No distortion of lower symmetry was looked for, except any that an order of spins or orbitals brings, so the crystal may be unstable against one.", "The values with spin–orbit coupling rest on a further run, with no atom moved. All the others leave it out.", "The hull is built from a list of measured and predicted phases of these elements, in the same method. Most of those were relaxed by a learned potential and then loosely by DFT, which in a few left the potential's cell as it was.", "In our tests the cohesive energies of 22 transition metals missed by 0.4 eV per atom on average, and a compound carries its elements' errors in proportion.", "The states at the Fermi level are averaged over about 0.1 eV.", "A label such as Nb1 counts that element's sites, in the structure's order.", "The formation energy is relative to bcc Nb, fcc Pt and hcp Zn.", "Our list of phases has no other structure of this formula, so none was compared."], "structure": {"cell": {"a": 2.807, "c": 20.407}, "sites": [["Nb", "1a", 0, 0, 0], ["Nb", "2g", 0, 0, 0.2015], ["Nb", "2g", 0, 0, 0.4031], ["Pt", "2h", 0.5, 0.5, 0.1008], ["Pt", "2h", 0.5, 0.5, 0.3013], ["Zn", "1d", 0.5, 0.5, 0.5]], "relaxed_in": "r²SCAN", "before_relaxation": {"source": "a calculated one from the Alexandria database", "space_group": "P4/mmm", "cell": {"a": 2.834, "c": 20.486}, "sites": [["Nb", "1a", 0, 0, 0], ["Nb", "2g", 0, 0, 0.2013], ["Nb", "2g", 0, 0, 0.4028], ["Pt", "2h", 0.5, 0.5, 0.1008], ["Pt", "2h", 0.5, 0.5, 0.3011], ["Zn", "1d", 0.5, 0.5, 0.5]]}}, "values": {"formation_energy_eV_per_atom": -0.587, "energy_above_hull_meV_per_atom": 36, "cohesive_energy_eV_per_atom": 6.22, "band_gap_eV": 0.0, "states_at_fermi_level_per_eV_per_atom": 0.52, "unenhanced_sommerfeld_coefficient_mJ_per_K2_per_mol_of_atoms": 1.23, "density_g_per_cm3": 13.53, "volume_Å3_per_atom": 16.08, "magnetic_order": "none", "formation_energy_with_spin_orbit_eV_per_atom": -0.582, "band_gap_with_spin_orbit_eV": 0.0, "states_at_fermi_level_with_spin_orbit_per_eV_per_atom": 0.53, "dimensions_of_bonding": 3, "is_polar": false, "nearest_neighbours_Å": {"Nb–Zn": 2.8, "Nb–Nb": 2.81, "Pt–Pt": 2.81}, "neighbours": {"Nb1": "4 Nb at 2.81 Å and 8 Pt at 2.86 Å [cuboctahedron]", "Nb2": "4 Nb at 2.81 Å and 8 Pt (4 at 2.84 and 4 at 2.86 Å) [cuboctahedron]", "Nb3": "4 Zn at 2.80 Å, 4 Nb at 2.81 Å and 4 Pt at 2.87 Å [cuboctahedron]", "Pt1": "4 Pt at 2.81 Å and 8 Nb at 2.86 Å [cuboctahedron]", "Pt2": "4 Pt at 2.81 Å and 8 Nb (4 at 2.84 and 4 at 2.87 Å) [cuboctahedron]", "Zn": "8 Nb at 2.80 Å and 4 Zn at 2.81 Å [cuboctahedron]"}, "lowest_mixture_of_other_formulas": [{"formula": "NbPt", "space_group": "P4/mmm", "share_of_atoms": 0.5, "formation_energy_eV_per_atom": -0.71, "structure_is_by_analogy": true}, {"formula": "NbPtZn", "space_group": "P6_3/mmc", "share_of_atoms": 0.3, "formation_energy_eV_per_atom": -0.589, "structure_is_by_analogy": true}, {"formula": "Nb3Pt", "space_group": "Pm-3n", "share_of_atoms": 0.2, "formation_energy_eV_per_atom": -0.457, "structure_is_from": "the Materials Project"}], "energy_above_that_mixture_meV_per_atom": 36}, "notes_on_the_results": {"notes": ["No lower state came from starting with parallel spins."]}, "run_times": {"relaxation_and_ground_state": ["The learned potential PET-MAD, first guess at the structure, which DFT may not use (10 atoms): 13 s on 4 vCPUs (AMD EPYC).", "r²SCAN single point, 5 runs (10 atoms): from 11 s (196 k-points, light settings) to 20 s (676 k-points) on 4 vCPUs (AMD EPYC), summing to 78 s.", "r²SCAN relaxation (10 atoms, 242 k-points, 5 steps): 27 s on 4 vCPUs (Intel Xeon).", "r²SCAN relaxation (10 atoms, 676 k-points, 4 steps): 13 s on 16 vCPUs (AMD EPYC).", "r²SCAN single point with band energies (10 atoms, 288 k-points, bands at 155 k-points): 8 s on 16 vCPUs (AMD EPYC).", "r²SCAN single point with density of states (10 atoms, 100 k-points, 800-point k-mesh for the density of states): 21 s on 4 vCPUs (AMD EPYC).", "r²SCAN+SOC single point with density of states (10 atoms, 100 k-points, 800-point k-mesh for the density of states): 27 s on 16 vCPUs (AMD EPYC).", "Together these used 22 vCPU-minutes."]}}